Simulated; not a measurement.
{"formula": "HfIn2", "space_group": "Cmcm", "property": "electric field gradients and quadrupole couplings", "method": {"name": "r²SCAN", "program": "dft", "known_error": "In our tests on 74 crystals, 83 quadrupole couplings of various elements lay typically 10% from the measured ones, and within 25% four times in five, though small ones can be far off."}, "notes": ["The gradients are for atoms at rest. Vzz is the tensor's principal value of largest size. A coupling is the size of eQVzz/h, for the isotope's tabulated quadrupole moment Q (Stone, IAEA, INDC(NDS)-0833, 2021). A site's number counts its element's sites in the structure's order.", "Spin–orbit coupling is left out, which can move the gradients at and beside Hf and In. In our tests it moved some heavy elements' by next to nothing, and Bi's in Bi₂Se₃ by over half."], "caution": "Some of these results are doubtful; see the notes after them.", "structure": {"cell": {"a": 4.37, "b": 14.688, "c": 4.149}, "sites": [["Hf", "4c", 0, 0.0837, 0.25], ["In", "4c", 0, 0.4275, 0.25], ["In", "4c", 0, 0.7495, 0.25]], "relaxed_in": "r²SCAN", "starting_structure": "a calculated one from the Alexandria database"}, "values": {"sites": {"Hf": {"Vzz_1e21_V_per_m2": -11.3, "asymmetry": 0.99, "isotope": "177Hf", "quadrupole_coupling_size_MHz": 919, "highest_NQR_line_MHz": 176}, "In1": {"Vzz_1e21_V_per_m2": 15.2, "asymmetry": 0.72, "Vzz_axis": "along b", "isotope": "115In", "quadrupole_coupling_size_MHz": 284, "highest_NQR_line_MHz": 45.3}, "In2": {"Vzz_1e21_V_per_m2": -3.9, "asymmetry": 0.81, "Vzz_axis": "along b", "isotope": "115In", "quadrupole_coupling_size_MHz": 72.8, "highest_NQR_line_MHz": 11.5}}}, "ground_state": {"method": "r²SCAN", "program": "dft", "energy_above_hull_meV_per_atom": 75, "magnetic_order": "none"}, "notes_on_the_results": {"notes": ["By Löwdin's projections, In1's p orbital along the axis of Vzz holds 0.61 electrons, and the two across it 0.82 each on average; In2's p orbital along the axis of Vzz holds 0.77 electrons, and the two across it 0.67 each on average. These counts move charge from anions to cations, so they compare only between sites with like neighbours, and to about 0.03 electron. In our tests such counts followed large changes of a gradient, but not always those of about 10%.", "At Hf, a coarser mesh of k-points may change the gradient by up to a quarter, or by 0.04 × 10²¹ V/m² where it is small.", "Where the asymmetry is near 1, Vzz's sign and axis say little.", "The remaining notes are on the crystal's structure and ground state.", "Another structure of this formula, one built by analogy with a form of ZrIn₂, in space group I4_1/amd, lies 46 meV per atom below the crystal."]}, "run_times": {"this_property": ["r²SCAN single point with electric field gradients, 2 runs (6 atoms): 20 s (1,536 k-points) and 40 s (2,940 k-points) on 16 vCPUs (Intel Xeon).", "r²SCAN single point (6 atoms, 672 k-points): 56 s on 4 vCPUs (Intel Xeon).", "Together these used 20 vCPU-minutes."]}}